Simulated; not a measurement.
{"what": "the O 1s XPS line, atom by atom", "series": ["the O 1s line in this stack, by the atom's bonds and depth, with typical atoms of the commonest and the most unlike bondings", "the O 1s line of O in each bonding at an interface, from that of the amorphous SiO₂ there, by the stack"], "stack": "SiO₂ on the polar faces of Al₀.₂₅Ga₀.₇₅N", "model": "The clean cell has 266 atoms and is 11.5 × 11.5 Å in the plane. It repeats 12 Å of Al₀.₂₅Ga₀.₇₅N and 13 Å of amorphous SiO₂, with no vacuum. In the plane the Al₀.₂₅Ga₀.₇₅N has r²SCAN's lattice constant of GaN (a = 3.184 Å). About a quarter of each plane's cations are Al, at random, but its band edges are an ordered alloy's. The film is one small, fully bonded network of about 2.3 g/cm³, which stands in for the glass. Interface 1 has nine Ga–O and three Al–O bonds to the film. Interface 2 has seven N–Si and four N–Ga bonds to the film, with four Ga atoms in the film beside it. Both faces' bonding was chosen by counting electrons, to fill every bond and to offset the crystal's polarisation. The cell has one threefold Al atom and three threefold O atoms. The cell began with the bonds of a model of SiO₂ on the polar faces of GaN. That is one of 48 networks that were annealed by switching bonds under a model of springs, with six H atoms on chosen sorts of site. The learned potential PET-MAD relaxed the lowest, and r²SCAN chose among eight for a low energy, a clean gap, a small field in the channel and a usual density. The cell was aged until 47 anneals and pushes with PET-MAD proposed nothing that r²SCAN put 0.01 eV lower. r²SCAN then relaxed its atoms and its period. A real interface has many local structures, and this is only one.", "method": "XPS binding energies by ΔSCF in VASP 6.6.1, with plane waves to 420 eV and PAW potentials, in the screened hybrid HSE06, the meta-GGA r²SCAN and the GGA PBEsol, each self-consistent. A binding energy is the total energy with one core electron taken from one atom, less the ground state's, with the atoms held. The valence electrons relax about the hole. The hole is spherical and has no spin, and the other core electrons are frozen, so there are no multiplets, spin–orbit splittings, satellites or widths. The structures were relaxed beforehand in our DFT code's HSE06. The runs have the one k-point (¼, ¼, ¼). The electron leaves the cell, and the hole's periodic images are removed by this study's own solution of Komsa and Pasquarello's model, with the layers' calculated optical permittivities. That leaves a lone hole at its nearest interface, with the thick layer on each side going on for ever, and with any layer of under 8.5 Å between them as it is. No layer has free carriers. The PAW files are Al_GW, Ga_d, H, N, O and Si_GW. VASP's warning from BRMIX comes once, as a charged cell's run starts from neutral atoms' densities, and is harmless there. Where mixing didn't settle, a run went on by direct minimisation, and any error from FEXCP is that first try's.", "known_errors": "Against measurements, this study's HSE06 values (r²SCAN's at metals) were off on average by 0.32 eV (28.4%) in 55 shifts of atoms at interfaces or defects (with the right sign in 50 of the 51 of 0.3 eV or more), 0.33 eV (12.1%) in 16 shifts between layers (with the right sign in 16 of the 16 of 0.3 eV or more) and 0.42 eV (42% of a typical shift of 1 eV) in 38 lines counted from another element's or from a metal's Fermi level. Our marks are 25% with nine right signs in ten for each of the first two groups, and 0.5 eV for the third. By those, the first misses. Without GeO₂'s values, whose miss led us to change Ge's PAW file, the first group was 0.29 eV (26.6%) off, and the first misses. 49 more measured values have no calculated one. A measured peak's assignment to a bonding is itself often inferred, and some were measured on another shell, as Ga's and Ge's 3d. Of the shifts in the first two groups, O's 12 were 0.50 eV (32.1%) off. As a test of the frozen core, HSE06's shifts between gas molecules were set against all-electron ΔSCF in PySCF: O 1s was, on average over 15 shifts, 0.02 eV (1%) off. In r²SCAN, a cell of twice the area moved six shifts in three clean stacks by up to 0.04 eV (4% of a shift of 1 eV), and a 4 × 4 mesh of k-points by up to 0.01. A shift between two layers includes this model's interface dipole. Its error can only be judged from the band offsets, which have the functional's own error too. In our DFT code's HSE06 its barrier for holes from Al₀.₂₅Ga₀.₇₅N into amorphous SiO₂, at its (0001) face, is 2.27 eV (70%) under one laboratory's measurement.", "conventions": "A shift is positive where the binding energy is higher, and counts from a layer's mean line in the clean stack: O 1s from that of the amorphous SiO₂. A mean line is that of the layer's regular inner atoms, with their mean initial state and the mean screening of up to three of them. A shift's initial-state part is that of the core's Kohn–Sham level in the ground state, and its final-state part is the rest, which comes from how the hole is screened. Each binding energy is calculated as a difference from the same line in a gas, and put on an absolute scale by the measured O 1s at 539.9 eV in H₂O (as given in Huang, J. Chem. Theory Comput., 20, 7990, 2024). A shift uses no measured value. The valence edge of Al₀.₂₅Ga₀.₇₅N is its bulk's, at the layer's middle in the clean stack, in each functional's own bands, and a crystal's includes spin–orbit coupling. Its distance from this cell's last filled level is our DFT code's, with r²SCAN's for PBEsol. A measurement from the Fermi level is higher by that level's height over the edge. An IAO charge is an atom's charge in our DFT code's intrinsic atomic orbitals, in HSE06, without the hole. Atoms keep their numbers in the clean stack. A depth counts from the plane that divides two layers, which an interface's own atoms can lie on either side of. Interface 1 is the metal face, (0001), of Al₀.₂₅Ga₀.₇₅N under SiO₂. Interface 2 is the N face, (000-1), of Al₀.₂₅Ga₀.₇₅N under SiO₂.", "mean_lines": [{"line": "O 1s", "layer": "amorphous SiO₂", "inner_atoms": 37, "of_which_a_hole_counts_in_the_mean": 3, "shift_eV": "the zero", "O 1s binding energy from the valence edge of Al₀.₂₅Ga₀.₇₅N, eV": {"HSE06": 529.44, "r²SCAN": 530.07, "PBEsol": 530.38}, "standard_deviation_of_their_initial_state_shifts_in_PBEsol_eV": 0.17, "slope_of_the_layer's_initial_state_shifts_along_z_in_PBEsol_eV_per_nm": 0.0, "part of the line that is screening by the other layers, in the continuum model, eV": -0.11}], "atoms_with_a_hole": [{"atom": "O151", "place": "0.7 Å into the amorphous SiO₂ from interface 1", "bonds_angstrom": {"Si191": 1.639, "Ga140": 1.961, "Ga137": 2.248}, "bond_angles_degrees": [87, 127, 143], "iao_charge": -0.82, "O 1s shift, eV": {"HSE06": -0.83, "r²SCAN": -0.87, "PBEsol": -0.82}, "parts_of_PBEsol's_shift_eV": {"initial_state": 0.41, "final_state": -1.23}}, {"atom": "O154", "place": "0.8 Å into the amorphous SiO₂ from interface 1", "bonds_angstrom": {"Si178": 1.672, "Al144": 1.954, "Ga142": 2.2}, "bond_angles_degrees": [87, 122, 147], "iao_charge": -0.86, "O 1s shift, eV": {"HSE06": -0.2, "r²SCAN": -0.26, "PBEsol": -0.26}, "parts_of_PBEsol's_shift_eV": {"initial_state": 0.86, "final_state": -1.12}}, {"atom": "O153", "place": "0.9 Å into the amorphous SiO₂ from interface 1", "bonds_angstrom": {"Si185": 1.62, "Al136": 1.748}, "bond_angles_degrees": [125], "iao_charge": -0.93, "O 1s shift, eV": {"HSE06": -1.07, "r²SCAN": -1.09, "PBEsol": -1.1}, "parts_of_PBEsol's_shift_eV": {"initial_state": -0.44, "final_state": -0.66}}, {"atom": "O261", "place": "1.0 Å into the amorphous SiO₂ from interface 1", "bonds_angstrom": {"Si204": 1.594, "Ga139": 1.784}, "bond_angles_degrees": [125], "iao_charge": -0.89, "O 1s shift, eV": {"HSE06": -1.55, "r²SCAN": -1.55, "PBEsol": -1.51}, "parts_of_PBEsol's_shift_eV": {"initial_state": -0.72, "final_state": -0.79}}, {"atom": "O243", "place": "1.4 Å into the amorphous SiO₂ from interface 1", "bonds_angstrom": {"Si185": 1.711, "Si204": 1.732, "Ga150": 2.221}, "bond_angles_degrees": [98, 107, 135], "iao_charge": -0.83, "O 1s shift, eV": {"HSE06": 0.38, "r²SCAN": 0.35, "PBEsol": 0.3}, "parts_of_PBEsol's_shift_eV": {"initial_state": 1.19, "final_state": -0.89}}, {"atom": "O232", "place": "6.2 Å into the amorphous SiO₂ from interface 1", "bonds_angstrom": {"Si184": 1.648, "Si177": 1.648}, "bond_angles_degrees": [141], "iao_charge": -0.91, "O 1s shift, eV": {"HSE06": 0.2, "r²SCAN": 0.19, "PBEsol": 0.17}, "parts_of_PBEsol's_shift_eV": {"initial_state": 0.25, "final_state": -0.08}}, {"atom": "O215", "place": "6.2 Å into the amorphous SiO₂ from interface 2", "bonds_angstrom": {"Si184": 1.608, "Si200": 1.623}, "bond_angles_degrees": [130], "iao_charge": -0.92, "O 1s shift, eV": {"HSE06": -0.02, "r²SCAN": -0.03, "PBEsol": -0.02}, "parts_of_PBEsol's_shift_eV": {"initial_state": -0.14, "final_state": 0.12}}, {"atom": "O221", "place": "6.1 Å into the amorphous SiO₂ from interface 2", "bonds_angstrom": {"Si207": 1.622, "Si187": 1.627}, "bond_angles_degrees": [127], "iao_charge": -0.94, "O 1s shift, eV": {"HSE06": -0.09, "r²SCAN": -0.09, "PBEsol": -0.1}, "parts_of_PBEsol's_shift_eV": {"initial_state": -0.06, "final_state": -0.04}}, {"atom": "O213", "place": "1.2 Å into the amorphous SiO₂ from interface 2", "bonds_angstrom": {"Si205": 1.607, "Si186": 1.674}, "bond_angles_degrees": [148], "iao_charge": -0.91, "O 1s shift, eV": {"HSE06": -0.12, "r²SCAN": -0.14, "PBEsol": -0.11}, "parts_of_PBEsol's_shift_eV": {"initial_state": 0.4, "final_state": -0.51}}], "agreement_of_the_functionals_on_those_shifts": {"margin": 0.1, "all methods": {"on_each_atom's_sign": {"agree": 7, "disagree": 0, "too_close_to_tell": 2}, "on_each_pair's_order": {"agree": 32, "disagree": 0, "too_close_to_tell": 4}}, "r²SCAN against HSE06": {"on_each_atom's_sign": {"agree": 7, "disagree": 0, "too_close_to_tell": 2}, "on_each_pair's_order": {"agree": 32, "disagree": 0, "too_close_to_tell": 4}, "mean_difference": -0.0211, "mean_absolute_difference_as_percent_of_the_mean_size": 4.3, "mean_absolute_difference_in_changes_between_atoms_as_percent_of_their_mean_size": 3.1}, "PBEsol against HSE06": {"on_each_atom's_sign": {"agree": 7, "disagree": 0, "too_close_to_tell": 2}, "on_each_pair's_order": {"agree": 32, "disagree": 0, "too_close_to_tell": 4}, "mean_difference": -0.0167, "mean_absolute_difference_as_percent_of_the_mean_size": 6.1, "mean_absolute_difference_in_changes_between_atoms_as_percent_of_their_mean_size": 6.0}}, "PBEsol's initial-state shifts of all the O atoms, with no hole": [{"layer": "amorphous SiO₂", "bonded_to": "one Al, one Ga and one Si", "atoms": 1, "mean_eV": 0.86}, {"layer": "amorphous SiO₂", "bonded_to": "one Al and one Si", "atoms": 2, "mean_eV": -0.59, "range_eV": [-0.74, -0.44]}, {"layer": "amorphous SiO₂", "bonded_to": "two Ga and one Si", "atoms": 1, "mean_eV": 0.41}, {"layer": "amorphous SiO₂", "bonded_to": "one Ga and one Si", "atoms": 17, "mean_eV": -0.4, "range_eV": [-0.9, 0.05]}, {"layer": "amorphous SiO₂", "bonded_to": "two Si and one Ga", "atoms": 1, "mean_eV": 1.19}, {"layer": "amorphous SiO₂", "bonded_to": "two Si", "atoms": 51, "mean_eV": 0.03, "range_eV": [-0.63, 0.7]}], "median minutes for one hole on 32 CPUs, with each functional starting from the last one's orbitals": {"PBEsol": 4.5, "r²SCAN": 5.2, "HSE06": 41.0}, "run_times": ["single points of the ground state in VASP, in PBEsol, then r²SCAN, then HSE06 (266 atoms): 3,289 s on 32 vCPUs (AMD EPYC).", "single points with a core hole in VASP, in PBEsol, then r²SCAN, then HSE06, 9 runs (266 atoms): 2,526 to 4,280 s each on 32 vCPUs (AMD EPYC, Intel Xeon)."]}